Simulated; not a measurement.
{"formula": "Bi3VO7", "space_group": "P-1", "property": "electric field gradients and quadrupole couplings", "method": {"name": "r²SCAN", "program": "dft", "known_error": "In our tests on 74 crystals, 83 quadrupole couplings of various elements lay typically 10% from the measured ones, and within 25% four times in five, though small ones can be far off."}, "notes": ["The gradients are for atoms at rest. Vzz is the tensor's principal value of largest size. A coupling is the size of eQVzz/h, for the isotope's tabulated quadrupole moment Q (Stone, IAEA, INDC(NDS)-0833, 2021, and for Bi arXiv:2503.19488). A site's number counts its element's sites in the structure's order. The gradients are calculated with harder PAW data than usual, which can change the gradients at elements other than Bi by about a tenth.", "Spin–orbit coupling is left out, which can move the gradients at and beside Bi. In our tests it moved some heavy elements' by next to nothing, and Bi's in Bi₂Se₃ by over half.", "The remaining notes are on the crystal's structure and ground state.", "Another structure of this formula is level with the crystal within the error of learned potentials' estimate, and it wasn't calculated. The estimate rests on a structure that a learned potential relaxed, and DFT didn't.", "With spin–orbit coupling a gap in r²SCAN is usually too narrow, so it needn't be nearer the real one than the gap without."], "caution": "Some of these results are doubtful; see the notes after them.", "structure": {"cell": {"a": 5.735, "b": 8.55, "c": 14.206, "alpha": 81.47, "beta": 86.57, "gamma": 88.27}, "sites": [["Bi", "2i", 0.1842, 0.0118, 0.3929], ["Bi", "2i", 0.1896, 0.2445, 0.1292], ["Bi", "2i", 0.248, 0.6114, 0.3097], ["Bi", "2i", 0.257, 0.8641, 0.0445], ["Bi", "2i", 0.2928, 0.7343, 0.6562], ["Bi", "2i", 0.3324, 0.0754, 0.7865], ["V", "2i", 0.2414, 0.4605, 0.8669], ["V", "2i", 0.2605, 0.3115, 0.5488], ["O", "2i", 0.0199, 0.0531, 0.0838], ["O", "2i", -0.0064, 0.8292, 0.7334], ["O", "2i", 0.0136, 0.2346, 0.617], ["O", "2i", 0.0311, 0.4176, 0.7942], ["O", "2i", 0.1389, 0.6215, 0.9189], ["O", "2i", 0.1736, 0.9266, 0.5559], ["O", "2i", 0.2414, 0.5051, 0.5368], ["O", "2i", 0.302, 0.2478, 0.4371], ["O", "2i", 0.3038, 0.2974, 0.9461], ["O", "2i", 0.3223, 0.8178, 0.2139], ["O", "2i", 0.5134, 0.4859, 0.2046], ["O", "2i", 0.5098, 0.117, 0.2714], ["O", "2i", 0.5114, 0.7535, 0.3804], ["O", "2i", 0.4876, 0.9645, 0.915]], "relaxed_in": "r²SCAN", "starting_structure": "a calculated one from the Open Quantum Materials Database"}, "values": {"sites": {"Bi1": {"Vzz_1e21_V_per_m2": -31.8, "asymmetry": 0.7, "Vzz_axis": "towards a neighbouring O", "isotope": "209Bi", "quadrupole_coupling_size_MHz": 325, "highest_NQR_line_MHz": 51.9}, "Bi2": {"Vzz_1e21_V_per_m2": -55.0, "asymmetry": 0.59, "Vzz_axis": "at 27° to its shortest bond (to O)", "isotope": "209Bi", "quadrupole_coupling_size_MHz": 561, "highest_NQR_line_MHz": 90.9}, "Bi3": {"Vzz_1e21_V_per_m2": -65.9, "asymmetry": 0.11, "Vzz_axis": "towards a neighbouring O", "isotope": "209Bi", "quadrupole_coupling_size_MHz": 672, "highest_NQR_line_MHz": 112}, "Bi4": {"Vzz_1e21_V_per_m2": -35.9, "asymmetry": 0.39, "Vzz_axis": "at 43° to its shortest bond (to O)", "isotope": "209Bi", "quadrupole_coupling_size_MHz": 366, "highest_NQR_line_MHz": 60.3}, "Bi5": {"Vzz_1e21_V_per_m2": -50.2, "asymmetry": 0.43, "Vzz_axis": "at 47° to its shortest bond (to O)", "isotope": "209Bi", "quadrupole_coupling_size_MHz": 512, "highest_NQR_line_MHz": 84.1}, "Bi6": {"Vzz_1e21_V_per_m2": -58.5, "asymmetry": 0.48, "Vzz_axis": "at 41° to its shortest bond (to O)", "isotope": "209Bi", "quadrupole_coupling_size_MHz": 597, "highest_NQR_line_MHz": 97.5}, "V1": {"Vzz_1e21_V_per_m2": -2.61, "asymmetry": 0.73, "isotope": "51V", "quadrupole_coupling_size_MHz": 3.28, "highest_NQR_line_MHz": 0.664}, "V2": {"Vzz_1e21_V_per_m2": 2.88, "asymmetry": 0.32, "isotope": "51V", "quadrupole_coupling_size_MHz": 3.62, "highest_NQR_line_MHz": 0.767}, "O1": {"Vzz_1e21_V_per_m2": -5.44, "asymmetry": 0.87, "isotope": "17O", "quadrupole_coupling_size_MHz": 3.37, "highest_NQR_line_MHz": 0.911}, "O2": {"Vzz_1e21_V_per_m2": -6.23, "asymmetry": 0.63, "isotope": "17O", "quadrupole_coupling_size_MHz": 3.85, "highest_NQR_line_MHz": 1.08}, "O3": {"Vzz_1e21_V_per_m2": -3.43, "asymmetry": 0.47, "isotope": "17O", "quadrupole_coupling_size_MHz": 2.12, "highest_NQR_line_MHz": 0.612}, "O4": {"Vzz_1e21_V_per_m2": 4.34, "asymmetry": 0.17, "isotope": "17O", "quadrupole_coupling_size_MHz": 2.69, "highest_NQR_line_MHz": 0.802}, "O5": {"Vzz_1e21_V_per_m2": 4.03, "asymmetry": 0.72, "isotope": "17O", "quadrupole_coupling_size_MHz": 2.49, "highest_NQR_line_MHz": 0.69}, "O6": {"Vzz_1e21_V_per_m2": -6.58, "asymmetry": 0.59, "isotope": "17O", "quadrupole_coupling_size_MHz": 4.07, "highest_NQR_line_MHz": 1.15}, "O7": {"Vzz_1e21_V_per_m2": 0.58, "asymmetry": 0.47, "isotope": "17O", "quadrupole_coupling_size_MHz": 0.36, "highest_NQR_line_MHz": 0.104}, "O8": {"Vzz_1e21_V_per_m2": -3.71, "asymmetry": 0.65, "isotope": "17O", "quadrupole_coupling_size_MHz": 2.3, "highest_NQR_line_MHz": 0.644}, "O9": {"Vzz_1e21_V_per_m2": 1.17, "asymmetry": 0.76, "isotope": "17O", "quadrupole_coupling_size_MHz": 0.725, "highest_NQR_line_MHz": 0.2}, "O10": {"Vzz_1e21_V_per_m2": 6.58, "asymmetry": 0.85, "isotope": "17O", "quadrupole_coupling_size_MHz": 4.07, "highest_NQR_line_MHz": 1.1}, "O11": {"Vzz_1e21_V_per_m2": 2.75, "asymmetry": 0.17, "isotope": "17O", "quadrupole_coupling_size_MHz": 1.7, "highest_NQR_line_MHz": 0.508}, "O12": {"Vzz_1e21_V_per_m2": 7.02, "asymmetry": 0.58, "isotope": "17O", "quadrupole_coupling_size_MHz": 4.35, "highest_NQR_line_MHz": 1.23}, "O13": {"Vzz_1e21_V_per_m2": 1.83, "asymmetry": 0.3, "isotope": "17O", "quadrupole_coupling_size_MHz": 1.13, "highest_NQR_line_MHz": 0.334}, "O14": {"Vzz_1e21_V_per_m2": -3.81, "asymmetry": 0.34, "isotope": "17O", "quadrupole_coupling_size_MHz": 2.36, "highest_NQR_line_MHz": 0.692}}}, "ground_state": {"method": "r²SCAN", "program": "dft", "energy_above_hull_meV_per_atom": 0, "magnetic_order": "none"}, "notes_on_the_results": {"notes": ["By Löwdin's projections, Bi2's p orbital along the axis of Vzz holds 0.63 electrons, and the two across it 0.49 each on average; Bi3's p orbital along the axis of Vzz holds 0.65 electrons, and the two across it 0.49 each on average; Bi6's p orbital along the axis of Vzz holds 0.68 electrons, and the two across it 0.51 each on average. These counts move charge from anions to cations, so they compare only between sites with like neighbours, and to about 0.03 electron. In our tests an imbalance of under 0.2 electron followed the gradient poorly.", "Where the asymmetry is near 1, Vzz's sign and axis say little.", "The remaining notes are on the crystal's structure and ground state.", "The ground state's band edges weren't searched for again with spin–orbit coupling, so its gap with that may be too wide.", "Without spin–orbit coupling, a wide gap in r²SCAN of an oxide of Bi is typically within about 10% of the measured edge of absorption."]}, "run_times": {"this_property": ["r²SCAN single point with electric field gradients (44 atoms, 72 k-points, 800 eV cutoff): 2.4 min on 16 vCPUs (AMD EPYC).", "r²SCAN single point (44 atoms, 72 k-points): 66 s on 16 vCPUs (AMD EPYC).", "Together these used 55 vCPU-minutes."]}}